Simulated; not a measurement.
{"formula": "LaSe2S", "space_group": "Cmcm", "property": "plasma frequency and Fermi velocity", "method": {"name": "r²SCAN+rVV10", "program": "The DFT code and BoltzTraP2 26.3.1", "known_error": "In our tests on 28 metals, its plasma frequencies missed the measured ones by 13% in the median and were mostly too high, most of all in the magnets Fe and FeSn, at 1.7 and 2.6 times the measured."}, "notes": ["BoltzTraP2 interpolated the bands from 3513 irreducible k-points. The sums over the Fermi surface are at 300 K, without spin–orbit coupling. The plasma frequency is Drude's, unscreened. All electrons are taken to have one mean free path λ, which isn't calculated. Correlations that make electrons heavier are left out."], "values": {"plasma_frequency_eV": 6.69, "rms_fermi_velocity_1e5_m_per_s": 15.9, "resistivity_times_mean_free_path_1e-16_ohm_m2": 17.5, "lowest_plasma_frequency_eV": 0.25, "highest_plasma_frequency_eV": 8.23, "resistivity_times_mean_free_path_along_best_axis_1e-16_ohm_m2": 11.6, "resistivity_times_mean_free_path_along_worst_axis_1e-16_ohm_m2": null}, "structure": {"cell": {"a": 3.948, "b": 24.65, "c": 3.972}, "sites": [["La", "4c", 0, 0.1741, 0.25], ["Se", "4c", 0, 0.5716, 0.25], ["Se", "4c", 0, 0.9284, 0.25], ["S", "4c", 0, 0.2956, 0.25]], "relaxed_in": "r²SCAN+rVV10", "starting_structure": "a calculated one from the Alexandria database"}, "ground_state": {"method": "r²SCAN+rVV10", "program": "dft", "energy_above_hull_meV_per_atom": 38, "magnetic_order": "none"}, "notes_on_the_results": {"notes": ["The plasma frequency is 8.23 eV along c, 8.15 along a and 0.25 along b, with a root mean square of 6.69. On their own k-mesh, these sums have 0.16 states per eV and atom at the Fermi level.", "The resistivity times λ is 11.6 × 10⁻¹⁶ Ω m² along c, 11.8 along a and 11000 along b, with a harmonic mean of 17.5. A product of over 999 isn't given as a value, since it is only rough, and the k-mesh's noise can make it far too low."]}, "run_times": {"this_property": ["r²SCAN+rVV10 single point with band energies, 8 runs (8 atoms, 240 k-points): from 9 s (bands at 96 k-points) to 37 s (bands at 1,757 k-points) on 16 vCPUs (AMD EPYC), summing to 2.6 min.", "BoltzTraP2, band interpolation and Boltzmann transport, 3 runs (8 atoms, 4 bands): from 14 s (96 irreducible k-points) to 22 s (1,296 irreducible k-points) on 4 vCPUs (AMD EPYC), summing to 50 s.", "BoltzTraP2, band interpolation and Boltzmann transport (8 atoms, 4 bands, 3,513 irreducible k-points): 35 s on 32 vCPUs (AMD EPYC).", "Together these used 64 vCPU-minutes."]}}